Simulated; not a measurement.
{"material": "amorphous SiO₂/largely crystalline HfO₂ with an oxide layer of 50% Gd and 50% P", "family": "dipole layers between amorphous silica and largely crystalline hafnia", "design": {"dopant": "P", "codopant": "Gd", "share": 50}, "added_cations_1e14_per_cm2": {"Gd": 3.63, "P": 3.63}, "method": "Learned potentials made this structure. NEP89 quenched the two films, and PET-MAD relaxed them, and then, with every mass set to 25 u, melted the middle of the stack at 5000 K, held it at 3200 K for 4.5 ps, cooled it to 1400 K in 9 ps and then to 100 K, and relaxed it. r²SCAN in VASP at 420 eV (PAW, Γ point, dipole correction) then relaxed it for up to 12 steps, towards 0.12 eV/Å. Atoms tagged 0 stayed where the potentials put them, and those tagged 2 moved as one body. A threshold shift is the vacuum step of a blank, which is the same stack with a layer of HfO₂, less this stack's. The learned potential is poor for open 4f shells, so it melted Y in place of Gd, and only the DFT relaxation tells the two apart. There Gd is trivalent, with its 4f electrons held in the core, so their levels are left out of the gap. In trials with P alone, no chain of bonds joined the silica to the hafnia in 3 of 16 cells. The shift of such a cell is that of two separate faces with the oxide between them, and not of a bonded gate stack. Our DFT code has no PAW file of Eu, Gd or Yb with 4f in the core, so VASP calculated these cells. The undoped ones are our DFT code's.", "check_against_measurements": "This method missed its check: for six elements, differences between mean shifts were 0.32 V off, where 0.25 was allowed and predicting no change gives 0.44. That supports a large change's direction, and not its size. The other quantities are unchecked. Measured with Gd alone, in other stacks: about −0.35 V from a cap of unknown dose, though +0.11 V without the gate's silicon overlayer (Caraveo-Frescas et al., Applied Physics Letters, 2012). No measured shift was compared for P.", "limits": "There is no silicon channel, gate metal or fixed charge, and the layer was put at the interface by hand. The potentials have no explicit long-range electrostatics. PET-MAD's energies favour large dipoles more than r²SCAN's do, so it probably exaggerates differences between layers. The slab's free faces can set its gap. The melt's height is fixed by an assumed volume for each oxide, which the added thickness mostly repeats.", "note": "This is one small glass. Its step scatters from glass to glass by 0.6 to 1.2 V, depending on the layer, so only the mean of many is a prediction. A state's shares are of its weight inside VASP's PAW spheres, and another division would give other shares.", "zero_of_the_shifts": "The blank only adds HfO₂ to HfO₂, which should shift nothing, yet its vacuum step lies 0.26 ± 0.05 V from that of the stack with no layer, for an unknown cause. So the zero of these shifts is unsure by about that much, and those from the blank were mostly more negative than the measured ones.", "threshold_shift_of_all_cells_V": {"mean": -0.364, "standard_error": 0.089, "cells": 127, "mean_from_the_stack_with_no_layer": -0.092}, "r2SCAN": {"vacuum_step_hafnia_less_silica_eV": 0.291, "slab_gap_eV": 3.688, "highest_filled_state_shares": {"Si": 0.0, "O": 0.92, "Hf": 0.08, "Gd": 0.0, "P": 0.0}, "lowest_empty_state_shares": {"Si": 0.35, "O": 0.49, "Hf": 0.01, "Gd": 0.14, "P": 0.01}, "threshold_shift_V": -1.77, "largest_force_left_eV_per_angstrom": 0.217, "dopants": {"Gd": {"effective_coordination_number": 5.02, "oxygen_bond_angstrom": 2.275, "share_of_its_oxygens_on_Si": 0.1, "share_of_its_oxygens_on_Hf": 0.67}, "P": {"effective_coordination_number": 3.95, "oxygen_bond_angstrom": 1.539, "share_of_its_oxygens_on_Si": 0.19, "share_of_its_oxygens_on_Hf": 0.5}}, "Si_O_Si_bridges": 46, "oxygens_on_one_Si": 4, "O_O_bonds": 0}, "structure_from_the_learned_potentials": {"cell_angstrom": [10.5, 10.5, 30.0], "elements": "Si O Si O O O O O O Si O O Si O O O Si O O O Si O O O Si O O O O O Si O Si Si Si Si Si Si O O O O O Si Si O O O Si O O Si O Si Si O O Si O Si O O O O Si O O O O O Si O O Hf O O O O O O O O Hf Hf O Hf O O Hf O O O O O O O O O Hf Hf Hf Hf Hf Hf Hf O Hf O O O O O Hf Hf Hf Hf O O O Hf O O O Hf O O O Hf O O O O O Hf Hf O O O O Hf O Hf O O O O Gd O P Gd O Gd O P O O O O Gd O P O O P O O O O", "tags": "001010011000010001111111000001010000111000110110110101100110010001101110211221221112112121212112221212111221111211212211222211222212122112121221111111111111111111111111", "positions_angstrom": [[4.132, 8.754, 6.132], [2.688, 8.373, 5.43], [8.927, 9.968, 13.068], [7.721, 10.191, 6.493], [8.513, 8.423, 12.798], [3.812, 10.216, 6.74], [1.936, 1.716, 6.25], [3.792, 2.992, 10.35], [4.005, 9.133, 12.586], [5.612, 3.394, 6.844], [0.353, 2.418, 8.34], [10.269, 0.332, 6.846], [8.254, 7.881, 8.668], [9.306, 2.95, 10.56], [8.756, 3.938, 8.102], [3.432, 5.638, 8.55], [9.342, 2.672, 8.934], [1.47, 1.454, 10.682], [1.99, 7.541, 12.252], [6.233, 1.992, 10.649], [3.526, 7.812, 11.76], [5.786, 4.588, 10.878], [7.697, 2.595, 12.686], [1.446, 6.134, 10.117], [0.407, 1.832, 6.802], [3.043, 1.366, 8.52], [9.001, 9.326, 8.65], [4.945, 4.82, 6.421], [0.233, 7.231, 5.752], [10.408, 10.188, 12.233], [9.237, 6.753, 6.19], [3.39, 7.896, 10.127], [8.638, 3.799, 6.476], [2.546, 6.866, 9.175], [3.883, 5.871, 6.995], [1.753, 7.31, 6.278], [0.972, 6.443, 11.623], [6.69, 1.423, 12.111], [3.782, 0.424, 10.816], [9.83, 2.774, 5.975], [2.514, 5.866, 6.1], [5.71, 3.415, 8.448], [0.036, 2.15, 12.772], [0.927, 0.929, 12.11], [7.04, 8.724, 6.274], [5.375, 4.625, 13.507], [9.436, 2.064, 16.71], [8.46, 1.379, 8.456], [5.388, 3.263, 10.038], [7.718, 0.18, 12.164], [4.424, 7.41, 7.02], [8.374, 7.227, 11.733], [5.634, 8.903, 5.47], [5.765, 5.546, 12.183], [9.194, 2.984, 12.193], [9.16, 6.843, 7.813], [8.917, 5.226, 5.762], [2.984, 1.613, 10.067], [7.908, 7.525, 10.2], [3.354, 1.25, 6.951], [6.888, 8.104, 7.796], [9.895, 6.694, 11.557], [7.098, 3.296, 6.179], [4.581, 2.198, 6.44], [8.854, 0.055, 7.606], [2.382, 0.791, 13.035], [5.259, 1.025, 12.891], [1.863, 7.658, 7.897], [7.237, 6.212, 12.32], [4.604, 6.656, 12.062], [3.916, 0.227, 12.402], [8.114, 7.74, 5.527], [9.148, 1.523, 24.516], [3.842, 3.216, 17.222], [0.302, 6.612, 18.774], [6.339, 1.521, 24.566], [9.149, 5.026, 24.513], [9.098, 10.455, 14.578], [1.409, 3.272, 22.754], [3.904, 8.522, 24.517], [5.349, 8.568, 20.688], [1.65, 8.013, 17.01], [1.483, 8.567, 19.042], [10.443, 10.27, 24.142], [2.763, 3.145, 19.088], [4.217, 6.82, 20.484], [3.899, 1.528, 24.512], [8.325, 3.322, 18.633], [7.776, 1.523, 23.043], [8.067, 4.962, 20.861], [3.94, 6.771, 22.557], [2.713, 1.416, 20.877], [9.155, 8.524, 24.516], [2.741, 10.23, 18.92], [6.784, 10.453, 16.486], [3.896, 5.026, 24.517], [6.338, 5.021, 24.567], [3.934, 3.279, 22.557], [4.302, 3.193, 20.481], [5.193, 6.772, 24.142], [8.78, 10.36, 16.784], [2.528, 5.024, 23.041], [9.349, 3.209, 20.514], [9.453, 6.692, 20.412], [6.81, 8.487, 19.281], [6.659, 3.273, 22.753], [10.446, 6.772, 24.138], [2.824, 6.882, 19.017], [9.066, 8.506, 16.6], [0.096, 1.565, 20.388], [0.166, 10.358, 18.453], [9.185, 3.271, 22.559], [1.688, 5.056, 19.178], [1.566, 1.388, 18.987], [7.776, 5.023, 23.042], [4.161, 10.338, 20.45], [9.188, 10.271, 22.558], [1.09, 5.023, 24.564], [8.017, 8.563, 20.923], [9.331, 10.355, 20.348], [1.089, 1.522, 24.57], [6.345, 8.524, 24.568], [6.662, 10.272, 22.75], [5.188, 3.273, 24.14], [5.434, 10.002, 18.563], [8.161, 1.531, 20.949], [6.664, 6.774, 22.756], [5.196, 10.271, 24.141], [1.412, 10.273, 22.754], [3.939, 10.269, 22.559], [2.756, 8.538, 20.888], [9.189, 6.774, 22.556], [5.438, 6.955, 18.617], [2.531, 8.524, 23.042], [2.525, 1.523, 23.043], [5.292, 4.448, 16.082], [2.784, 5.083, 20.873], [1.415, 6.774, 22.748], [2.101, 1.939, 16.942], [10.439, 3.271, 24.143], [10.488, 8.562, 20.427], [7.781, 8.523, 23.044], [1.096, 8.521, 24.565], [5.247, 1.484, 20.582], [9.368, 4.398, 12.987], [0.088, 4.892, 20.561], [1.664, 2.217, 14.968], [9.334, 4.682, 16.801], [0.095, 4.999, 13.775], [3.655, 7.122, 16.905], [3.489, 3.48, 14.827], [6.721, 5.047, 19.0], [4.599, 9.182, 16.385], [5.325, 10.364, 17.028], [4.67, 1.231, 16.85], [0.249, 3.356, 18.441], [5.223, 3.472, 18.606], [1.166, 5.138, 12.62], [10.279, 6.841, 16.599], [10.244, 6.319, 14.376], [4.474, 4.714, 14.811], [0.615, 4.016, 14.782], [8.105, 10.044, 18.758], [9.454, 3.363, 17.531], [3.813, 6.072, 14.857], [8.075, 6.868, 18.944], [2.726, 4.954, 17.311], [5.298, 5.067, 20.642]]}, "structure_after_r2SCAN": {"cell_angstrom": [10.5, 10.5, 30.0], "elements": "Si O Si O O O O O O Si O O Si O O O Si O O O Si O O O Si O O O O O Si O Si Si Si Si Si Si O O O O O Si Si O O O Si O O Si O Si Si O O Si O Si O O O O Si O O O O O Si O O Hf O O O O O O O O Hf Hf O Hf O O Hf O O O O O O O O O Hf Hf Hf Hf Hf Hf Hf O Hf O O O O O Hf Hf Hf Hf O O O Hf O O O Hf O O O Hf O O O O O Hf Hf O O O O Hf O Hf O O O O Gd O P Gd O Gd O P O O O O Gd O P O O P O O O O", "tags": "001010011000010001111111000001010000111000110110110101100110010001101110211221221112112121212112221212111221111211212211222211222212122112121221111111111111111111111111", "positions_angstrom": [[4.132, 8.754, 6.132], [2.688, 8.373, 5.43], [9.031, 9.875, 12.9], [7.721, 10.191, 6.493], [8.545, 8.34, 12.747], [3.812, 10.216, 6.74], [1.936, 1.716, 6.25], [3.845, 2.956, 10.373], [4.003, 9.036, 12.566], [5.612, 3.394, 6.844], [0.353, 2.418, 8.34], [10.269, 0.332, 6.846], [8.254, 7.881, 8.668], [9.273, 2.928, 10.54], [8.756, 3.938, 8.102], [3.432, 5.638, 8.55], [9.342, 2.672, 8.934], [1.5, 1.455, 10.612], [2.002, 7.384, 12.235], [6.262, 1.932, 10.614], [3.532, 7.711, 11.762], [5.881, 4.582, 10.741], [7.688, 2.489, 12.68], [1.416, 6.113, 10.042], [0.407, 1.832, 6.802], [3.043, 1.366, 8.52], [9.001, 9.326, 8.65], [4.945, 4.82, 6.421], [0.233, 7.231, 5.752], [10.443, 10.046, 11.958], [9.237, 6.753, 6.19], [3.386, 7.874, 10.129], [8.638, 3.799, 6.476], [2.546, 6.866, 9.175], [3.883, 5.871, 6.995], [1.753, 7.31, 6.278], [0.966, 6.323, 11.569], [6.71, 1.316, 12.065], [3.796, 0.361, 10.778], [9.83, 2.774, 5.975], [2.514, 5.866, 6.1], [5.71, 3.415, 8.448], [-0.009, 1.972, 12.658], [0.936, 0.811, 11.969], [7.04, 8.724, 6.274], [5.321, 4.379, 13.255], [9.795, 1.852, 16.248], [8.46, 1.379, 8.456], [5.432, 3.217, 10.029], [7.787, 0.104, 12.051], [4.424, 7.41, 7.02], [8.385, 7.126, 11.712], [5.634, 8.903, 5.47], [5.789, 5.451, 12.097], [9.177, 2.875, 12.174], [9.16, 6.843, 7.813], [8.917, 5.226, 5.762], [3.027, 1.59, 10.069], [7.92, 7.478, 10.183], [3.354, 1.25, 6.951], [6.888, 8.104, 7.796], [9.89, 6.568, 11.519], [7.098, 3.296, 6.179], [4.581, 2.198, 6.44], [8.854, 0.055, 7.606], [2.344, 0.625, 12.93], [5.293, 0.886, 12.826], [1.863, 7.658, 7.897], [7.255, 6.115, 12.305], [4.652, 6.585, 11.986], [3.916, 0.126, 12.366], [8.114, 7.74, 5.527], [9.393, 1.152, 24.131], [3.961, 2.855, 16.881], [0.575, 6.271, 18.55], [6.584, 1.15, 24.181], [9.394, 4.655, 24.129], [9.401, 10.424, 14.362], [1.654, 2.901, 22.37], [4.149, 8.151, 24.132], [5.588, 8.2, 20.314], [1.807, 7.698, 16.757], [1.758, 8.171, 18.783], [10.688, 9.899, 23.758], [2.958, 2.781, 18.782], [4.493, 6.438, 20.123], [4.144, 1.157, 24.127], [8.535, 2.79, 18.25], [8.021, 1.152, 22.658], [8.309, 4.62, 20.425], [4.185, 6.4, 22.172], [2.964, 1.034, 20.524], [9.4, 8.153, 24.132], [2.937, 9.854, 18.601], [6.984, 10.233, 16.171], [4.141, 4.655, 24.133], [6.583, 4.65, 24.182], [4.179, 2.908, 22.172], [4.547, 2.841, 20.107], [5.438, 6.401, 23.758], [8.972, 10.126, 16.564], [2.773, 4.652, 22.656], [9.578, 2.862, 20.161], [9.661, 6.344, 20.065], [7.039, 8.116, 18.904], [6.904, 2.902, 22.369], [10.691, 6.401, 23.754], [3.081, 6.51, 18.675], [9.165, 8.321, 16.183], [0.324, 1.243, 20.064], [0.286, 10.126, 18.088], [9.43, 2.9, 22.175], [1.915, 4.696, 18.871], [1.803, 1.018, 18.712], [8.021, 4.652, 22.658], [4.416, 9.973, 20.089], [9.433, 9.9, 22.174], [1.334, 4.652, 24.179], [8.246, 8.138, 20.541], [9.548, 10.032, 19.996], [1.334, 1.15, 24.185], [6.59, 8.153, 24.184], [6.907, 9.9, 22.366], [5.433, 2.902, 23.756], [5.629, 9.607, 18.189], [8.395, 1.174, 20.582], [6.909, 6.403, 22.371], [5.441, 9.9, 23.756], [1.657, 9.902, 22.37], [4.184, 9.898, 22.175], [3.005, 8.15, 20.53], [9.434, 6.403, 22.172], [5.702, 6.596, 18.252], [2.776, 8.153, 22.658], [2.77, 1.152, 22.659], [5.232, 4.311, 15.787], [3.062, 4.72, 20.519], [1.66, 6.403, 22.364], [2.267, 1.553, 16.728], [10.684, 2.9, 23.758], [10.705, 8.257, 20.058], [8.025, 8.152, 22.659], [1.34, 8.15, 24.181], [5.476, 1.122, 20.172], [9.424, 4.251, 12.993], [0.324, 4.516, 20.253], [1.311, 1.758, 14.932], [9.352, 4.392, 16.544], [0.236, 4.8, 13.67], [3.814, 6.774, 16.533], [3.524, 3.08, 14.594], [6.959, 4.674, 18.527], [4.841, 8.867, 15.98], [5.52, 10.044, 16.674], [4.817, 0.888, 16.551], [0.432, 3.105, 18.086], [5.394, 3.124, 18.205], [1.187, 4.93, 12.419], [10.309, 6.597, 16.466], [10.449, 6.138, 14.245], [4.358, 4.39, 14.521], [0.807, 3.804, 14.615], [8.275, 9.706, 18.451], [9.65, 3.07, 17.203], [3.59, 5.693, 14.482], [8.402, 6.566, 18.47], [2.808, 4.577, 17.01], [5.568, 4.7, 20.234]]}, "run_times": ["melt and quench of 2 cells with the learned potential PET-MAD, 64 runs (168 atoms): 2,026 to 5,715 s each on 4 vCPUs (AMD EPYC, Intel Xeon).", "r²SCAN relaxation in VASP, 127 runs (168 atoms): 1,042 to 12,945 s each on 16 vCPUs (AMD EPYC, Intel Xeon).", "HSE06 single point in VASP, 4 runs (168 atoms): 2,112 to 3,821 s each on 16 vCPUs (AMD EPYC)."]}